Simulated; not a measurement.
{"step": "CH2COH* → CHCOH* + H*", "face": "Ni(111)", "about": "Part of a network of reactions for the thermal atomic layer deposition of Ni on itself. The slab was cut from the crystal at rev-vdW-DF2's lattice (a = 3.497 Å), and is 6.1 Å thick, with its lowest 50% of atoms held. It's a magnet in rev-vdW-DF2, with up to 0.7 μB on an atom, and the learned potentials that proposed its structures take no spin. In rev-vdW-DF2's tests of this slab with Cl, CO and an adatom, a finer k-mesh than the energies' moved an energy of adsorption by up to 0.01 eV (0.8%), a wider cell (where the site was the same) by 0.007 eV (0.4%), and more held layers by 0.01 eV (0.6%), where the percentages are of those energies' mean size. r²SCAN+rVV10 makes the clean slab a stronger magnet than rev-vdW-DF2 does (0.81 μB an atom against 0.65), and can stand apart on it: counted from CH₄ and H₂, it puts a C atom 0.48 eV higher, against at most 0.13 on the pure metals without spin.", "method": "Plane-wave PAW DFT in our DFT code. rev-vdW-DF2 made the structures and vibrations, from starts that learned potentials proposed, and r²SCAN+rVV10, optB88-vdW and RPBE are single points on those structures. optB88-vdW is close kin to rev-vdW-DF2, so their agreement shows little, and RPBE has no dispersion, so it binds large fragments too weakly. A star marks what is adsorbed. Each fragment is alone in its cell on a clean face, where a film that grows is crowded and rough. Energies are electronic, with no zero-point energy unless they say so. The slab is Ni64, with its lowest 32 atoms held, in a cell of 0.85 nm² by 22.5 Å, with a dipole correction. Its k-mesh is 2×2 shifted for structures and 3×3 shifted for energies, which are extrapolated from a Gaussian smearing of 0.2 eV. Each energy had a search for lower electronic states. rev-vdW-DF2's also tested for a magnet, and the other methods have spin only where it found one. Wavenumbers are with the slab held still, so by the reduced mass the stretch of a bond to one of its atoms is too low, by up to about half where that atom is much the lighter. Reactants and products are each at their lowest found, and apart, from runs that aren't among those timed here. Atoms count as bonded within 1.22 times the sum of their covalent radii plus 0.1 Å, and hollows of different stacking aren't told apart.", "search": "The learned potential PET-MAD began 18 scans and 40 guesses with the bonds half made, and refined the lowest, which it also tried at 24 other places. Another learned potential climbed from 32 copies of the lowest tops. DFT tried 3 of the lowest paths, and a lower one may exist. Moves between sites and conformers are taken to be faster than the step. One calculator jumped between all these structures, which is the likely cause of any warning on its trajectory's energy.", "known_errors": ["Against 15 barriers of small molecules on Ru, Rh, Ir and NiAl, derived from measurements (three are those of functionals that match molecular beams, one of them RPBE), the mean absolute error was 0.41 eV (46% of the mean size) in rev-vdW-DF2, 0.50 (55%) in r²SCAN+rVV10, 0.35 (39%) in optB88-vdW and 0.16 (18%) in RPBE. On average rev-vdW-DF2 put the 7 from the gas 0.56 eV (77%) too low, the 5 splittings on the surface 0.29 eV (31%) too low and the 3 recombinations 0.28 eV (22%) too high. In rev-vdW-DF2, 29 differences between them of over 0.2 eV (0.87 on average) were 58% off, and 86% had the right sign. So rev-vdW-DF2 missed our pass mark (0.2 eV and 25%, with differences under 50% off and 85% right in sign). RPBE met it. Trends between faces are barely tested. No measured case had a halogen, a precursor or a large ligand, or was on Mo or a silicide.", "A random 162 steps were searched again on PET-MAD alone, about three times as hard and from another seed. In rev-vdW-DF2 its top was over 0.1 eV lower (about 14% of a typical barrier) in 24, and that much higher in 11. Only 10 of the lower ones were converged saddles that lead to the products, and those were at most 0.5 eV lower.", "As a test of the program alone, VASP made r²SCAN+rVV10 single points on the same structures for 1099 steps of smaller fragments without spin. Its barriers differed from our DFT code's by a mean 0.004 eV (0.6% of their mean size), and by at most 0.03."], "outcome": "The top is a saddle that was converged on DFT's forces, with a negative curvature along its mode. DFT relaxations from its two sides gave the structures before and after it. Those could stop at 0.05 eV/Å, so either may be a shelf and no true minimum. The saddle's mode hardly changes the reacting C–H distance, so it's mainly another motion, such as a turn, a slide or an approach to the slab.", "top_above_the_reactants_eV": {"rev-vdW-DF2": 0.22, "r²SCAN+rVV10": 0.24, "optB88-vdW": 0.28, "RPBE": 0.28, "range": "0.06 eV, 24% of their mean size (0.06 eV without RPBE)"}, "reaction_energy_eV": {"rev-vdW-DF2": -0.63, "r²SCAN+rVV10": -0.61, "optB88-vdW": -0.56, "RPBE": -0.53, "range": "0.10 eV, 17% of their mean size (0.07 eV without RPBE)", "signs": "agree"}, "rates": {"about": "By transition-state theory, at kT/h over the highest in free energy of the top and the two sides, with no tunnelling, diffusion or count of equivalent paths. Where two fragments meet, a constant is per site, and is to be multiplied by both coverages. The adsorbate's atoms vibrate harmonically on a rigid slab, with imaginary modes and those under 50 cm⁻¹ raised to that, which understates the entropy of what is loosely bound.", "°C": [200, 300, 400], "forward": {"rev-vdW-DF2_zero_point_change_to_the_top_eV": -0.06, "rev-vdW-DF2_prefactor_over_the_top_at_300_°C_per_s": "3.5e+12", "log10_rate_constant_per_s": {"rev-vdW-DF2": [10.8, 11.1, 11.4], "r²SCAN+rVV10": [10.7, 11.0, 11.3], "optB88-vdW": [10.2, 10.6, 11.0], "RPBE": [10.2, 10.7, 11.0], "range": [0.6, 0.5, 0.4], "range_without_RPBE": [0.6, 0.5, 0.4]}}, "backward": {"rev-vdW-DF2_zero_point_change_to_the_top_eV": 0.03, "rev-vdW-DF2_prefactor_over_the_top_at_300_°C_per_s": "5.0e+12", "log10_rate_constant_per_s": {"rev-vdW-DF2": [3.2, 4.9, 6.1], "r²SCAN+rVV10": [3.3, 5.0, 6.2], "optB88-vdW": [3.4, 5.0, 6.2], "RPBE": [3.7, 5.3, 6.4], "range": [0.5, 0.4, 0.3], "range_without_RPBE": [0.2, 0.1, 0.1]}}}, "in_rev-vdW-DF2": {"apart": {"CH2COH*": "C to 2 Ni (×2); H to 1 Ni", "CHCOH*": "C to 3 Ni (×2)", "H*": "H to 3 Ni"}, "along_the_path": {"before": {"eV_against_the_top_on_the_structures_mesh": -0.22, "parting_C1–H3_Å": 1.15, "bonded": "C to 2 Ni (×2); H to 1 Ni"}, "top": {"eV_against_the_top_on_the_structures_mesh": 0.0, "parting_C1–H3_Å": 1.21, "bonded": "C to 3 Ni (×2); H to 1 Ni"}, "after": {"eV_against_the_top_on_the_structures_mesh": -0.75, "parting_C1–H3_Å": 2.74, "bonded": "C to 3 Ni (×2); H to 3 Ni"}}, "at_the_top": {"bonds_to_the_slab_Å": {"C1–Ni(s)": [2.03, 2.14, 2.17], "H3–Ni(s)": [1.75], "C4–Ni(s)": [1.92, 2.0, 2.26]}, "own_bonds_Å": {"C1–H2": 1.1, "C1–H3": 1.21, "C1–C4": 1.45, "C4–O5": 1.36, "O5–H6": 0.98}, "bader_charge_e": -0.41, "bader_charges_e": {"C1": -0.33, "H2": 0.09, "H3": 0.02, "C4": 0.29, "O5": -1.05, "H6": 0.56}, "work_function_eV": {"clean": 5.33, "with_it": 4.93}, "d_band_centre_of_the_bonded_atoms_when_clean_eV": -1.46, "moment_of_the_cell_μB": {"clean": 41.45, "with_it": 39.87}, "largest_move_of_a_slab_atom_Å": 0.13, "wavenumbers_cm-1": "54i 138 167 241 346 371 466 520 575 825 924 1029 1159 1275 1385 1822 2978 3520", "structure_Å": "C1 0.00 0.00 1.56; H2 -0.23 0.50 2.51; H3 -0.95 -0.72 1.38; C4 1.31 -0.62 1.49; O5 1.95 -0.71 2.69; H6 2.86 -1.03 2.52; Ni(s) -0.16 -1.56 0.06; Ni(s) -1.35 0.70 0.06; Ni(s) 1.15 0.77 0.07; Ni(s) 2.29 -1.44 0.06"}}, "run_times": ["a search for a fragment's poses with the learned potential PET-MAD (70 atoms): 339 s on 16 vCPUs (AMD EPYC).", "a search for a step's saddles with the learned potential PET-MAD (70 atoms): 902 s on 16 vCPUs (AMD EPYC).", "rev-vdW-DF2 search for a saddle and its ends in our DFT code, with the learned potential PET-MAD choosing the steps (70 atoms): 1,831 s on 16 vCPUs (AMD EPYC).", "rev-vdW-DF2 relaxation of a slab in our DFT code (64 atoms): 78 s on 16 vCPUs (AMD EPYC).", "rev-vdW-DF2 single point on a slab in our DFT code, with a search for lower electronic states, 3 runs (64 to 70 atoms): 145 to 509 s each on 16 vCPUs (AMD EPYC, Intel Xeon).", "r²SCAN+rVV10 single point on a slab in our DFT code, with a search for lower electronic states, 2 runs (64 to 70 atoms): 409 to 550 s each on 16 vCPUs (AMD EPYC, Intel Xeon).", "optB88-vdW single point on a slab in our DFT code, with a search for lower electronic states, 2 runs (64 to 70 atoms): 158 to 560 s each on 16 vCPUs (AMD EPYC, Intel Xeon).", "RPBE single point on a slab in our DFT code, with a search for lower electronic states, 2 runs (64 to 70 atoms): 187 to 316 s each on 16 vCPUs (Intel Xeon).", "searches for saddles and their ends with a learned potential, and not DFT (70 atoms): 18 s on one shared H100.", "rev-vdW-DF2 force constants of an adsorbate by finite differences in our DFT code (70 atoms): 683 s on 16 vCPUs (AMD EPYC)."]}